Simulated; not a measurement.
{"formula": "La4In2O", "space_group": "I4/mmm", "property": "Bader charges", "method": {"name": "r²SCAN, with Bader's analysis of the density", "program": "our DFT code", "known_error": "In our tests on over 100 crystals, our DFT code's and VASP's mean charges of an element differed by 0.01 e in the median, and by about 0.3 e at most, in perchlorates, where our DFT code's match a calculation with all the electrons."}, "notes": ["Sites are numbered by element in the order of the structure's list, and are given only where an element's atoms differ by 0.05 e or more.", "A Bader charge is not an oxidation state: in a salt it's usually smaller, and in an alloy it also counts how the atoms share the space.", "Our own script averages the atoms' charges, and gives any maximum of the density on a bond between two like atoms of a non-metal or metalloid to those atoms.", "Electrons between the atoms, as in an electride, count as an atom's unless the density has a maximum there."], "values": {"mean_charges_e": {"La": 1.32, "In": -1.91, "O": -1.45}, "charges_of_unlike_sites_e": {"La1": 1.28, "La2": 1.35}, "mean_basin_volumes_Å3": {"La": 26.6, "In": 45.7, "O": 14.1}}, "structure": {"cell": {"a": 4.925, "c": 17.488}, "sites": [["La", "4c", 0, 0.5, 0], ["La", "4e", 0, 0, 0.1757], ["In", "4e", 0, 0, 0.3627], ["O", "2a", 0, 0, 0]], "relaxed_in": "r²SCAN", "starting_structure": "a calculated one from the Alexandria database"}, "ground_state": {"method": "r²SCAN", "program": "our DFT code", "energy_above_hull_meV_per_atom": 82, "magnetic_order": "none"}, "run_times": {"this_property": ["Our DFT code, r²SCAN single point with Bader charges (7 atoms, 392 k-points): 19 s on 4 vCPUs (AMD EPYC)."]}}